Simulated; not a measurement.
{"formula": "YPd4Ge", "space_group": "Pmma", "property": "relaxed structure and formation energy", "method": {"name": "r²SCAN", "program": "dft", "known_error": "On alloys and other crystals with few anions or none in our tests, it missed measured formation enthalpies by 0.05 eV per atom and volumes by 1.5% on average. Its competing phases and elements may have used any of our builds. Put on one zero, their energies agreed within 0.13 meV per atom in nine of ten, but about one magnetic run in fifty ended in another state."}, "notes": ["A learned potential took the relaxation's first steps, and DFT finished it. No distortion of lower symmetry was looked for, except any that an order of spins or orbitals brings, so the crystal may be unstable against one.", "The hull is built from a list of measured and predicted phases of these elements, in the same method. Most of those were relaxed by a learned potential and then loosely by DFT, which in a few left the potential's cell as it was.", "In our tests the cohesive energies of 22 transition metals missed by 0.4 eV per atom on average, and a compound carries its elements' errors in proportion.", "The states at the Fermi level are averaged over about 0.1 eV.", "A label such as Pd1 counts that element's sites, in the structure's order.", "The formation energy is relative to hcp Y (ferromagnetic in r²SCAN, unlike the real metal; the moments lower that metal by about 40 meV per Y atom), fcc Pd (ferromagnetic in r²SCAN, unlike the real metal; the moments lower that metal by about 10 meV per Pd atom) and diamond Ge.", "Our list of phases has no other structure of this formula, so none was compared."], "values": {"formation_energy_eV_per_atom": -0.694, "energy_above_hull_meV_per_atom": 100, "cohesive_energy_eV_per_atom": 4.76, "band_gap_eV": 0.0, "states_at_fermi_level_per_eV_per_atom": 0.29, "unenhanced_sommerfeld_coefficient_mJ_per_K2_per_mol_of_atoms": 0.68, "density_g_per_cm3": 9.42, "volume_Å3_per_atom": 17.25, "magnetic_order": "none", "dimensions_of_bonding": 3, "is_polar": false, "nearest_neighbours_Å": {"Pd–Ge": 2.43, "Y–Pd": 2.88}, "neighbours": {"Y": "12 Pd at 2.88 to 3.38 Å and 1 Ge at 2.92 Å", "Pd1": "2 Ge at 2.43 Å (180° apart), 8 Pd (4 at 2.76 and 4 at 2.91 Å) and 2 Y at 3.13 Å", "Pd2": "2 Ge at 2.71 Å, 8 Pd (4 at 2.76, 2 at 2.90 and 2 at 2.91 Å) and 2 Y at 2.88 Å", "Pd3": "2 Ge at 2.53 Å (101° apart), 6 Pd at 2.82 to 2.97 Å and 4 Y (2 at 3.07 and 2 at 3.38 Å)", "Ge": "8 Pd (2 at 2.43, 4 at 2.53 and 2 at 2.71 Å) and 1 Y at 2.92 Å"}, "shortest_distances_of_other_pairs_Å": {"Y–Y": 3.92, "Ge–Ge": 3.92}, "lowest_mixture_of_other_formulas": [{"formula": "YPd5Ge", "space_group": "P4/mmm", "share_of_atoms": 0.778, "formation_energy_eV_per_atom": -0.753, "structure_is_from": "Alexandria"}, {"formula": "YPd2Ge", "space_group": "Pnma", "share_of_atoms": 0.222, "formation_energy_eV_per_atom": -0.938, "structure_is_from": "the Materials Project"}], "energy_above_that_mixture_meV_per_atom": 100}, "structure": {"cell": {"a": 7.647, "b": 3.916, "c": 6.912}, "sites": [["Y", "2e", 0.25, 0, 0.3591], ["Pd", "2a", 0, 0, 0], ["Pd", "2f", 0.25, 0.5, 0.054], ["Pd", "4j", 0.0555, 0.5, 0.6943], ["Ge", "2e", 0.25, 0, 0.782]], "relaxed_in": "r²SCAN", "before_relaxation": {"source": "a calculated one from the Alexandria database", "space_group": "Pmma", "cell": {"a": 7.72, "b": 3.936, "c": 6.975}, "sites": [["Y", "2e", 0.25, 0, 0.3594], ["Pd", "2a", 0, 0, 0], ["Pd", "2f", 0.25, 0.5, 0.0543], ["Pd", "4j", 0.0547, 0.5, 0.6929], ["Ge", "2e", 0.25, 0, 0.7811]]}}, "notes_on_the_results": {"notes": ["No lower state came from starting with parallel spins.", "Its electrons could fill whole bands, but these overlap the next by at least 1.65 eV."]}, "run_times": {"relaxation_and_ground_state": ["The learned potential PET-MAD, first guess at the structure, which DFT may not use (12 atoms): 13 s on 4 vCPUs (AMD EPYC).", "r²SCAN single point, 4 runs (12 atoms): from 6 s (168 k-points, light settings) to 12 s (168 k-points, spin-polarised, light settings) on 4 vCPUs (AMD EPYC), summing to 37 s.", "r²SCAN single point (12 atoms, 450 k-points): 6 s on 16 vCPUs (AMD EPYC).", "r²SCAN relaxation, 2 runs (12 atoms): 14 s (200 k-points, 5 steps) and 26 s (450 k-points, 4 steps) on 16 vCPUs (Intel Xeon).", "r²SCAN single point with band energies (12 atoms, 224 k-points, bands at 210 k-points): 28 s on 16 vCPUs (Intel Xeon).", "Together these used 23 vCPU-minutes."]}}